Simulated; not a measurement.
{"formula": "TaPt3", "space_group": "P6_3/mmc", "property": "electric field gradients and quadrupole couplings", "method": {"name": "r²SCAN", "program": "dft", "known_error": "These runs use's own PAW data, which differ from the ground state's."}, "notes": ["The gradients are for atoms at rest. Vzz is the tensor's principal value of largest size. A coupling is the size of eQVzz/h, for the isotope's tabulated quadrupole moment Q (Stone, IAEA, INDC(NDS)-0833, 2021).", "Spin–orbit coupling is left out, which can move the gradients at and beside Ta and Pt. In our tests it moved some heavy elements' by next to nothing, and Bi's in Bi₂Se₃ by over half.", "We haven't compared a gradient at Pt with measurement, so the known error doesn't cover it."], "caution": "Some of these results are doubtful; see the notes after them.", "structure": {"cell": {"a": 5.562, "c": 4.658}, "sites": [["Ta", "2c", "1/3", "2/3", 0.25], ["Pt", "6h", 0.8312, 0.6624, 0.25]], "relaxed_in": "r²SCAN", "starting_structure": "a calculated one from the Alexandria database"}, "values": {"sites": {"Ta": {"Vzz_1e21_V_per_m2": -11.7, "asymmetry": 0.0, "isotope": "181Ta", "quadrupole_coupling_size_MHz": 900, "highest_NQR_line_MHz": 193}, "Pt": {"Vzz_1e21_V_per_m2": 8.81, "asymmetry": 0.35, "Vzz_axis": "at right angles to c (towards a neighbouring Ta)"}}}, "ground_state": {"method": "r²SCAN", "program": "dft", "energy_above_hull_meV_per_atom": 27, "magnetic_order": "none"}, "notes_on_the_results": {"notes": ["By Löwdin's projections in the DFT code, Pt's d orbitals hold 8.93 electrons, and dxy + dx²−y² − (dxz + dyz)/2 − dz² is +0.03, with z along the axis of Vzz. These counts move charge from anions to cations, so they compare only between sites with like neighbours, and to about 0.03 electron. A positive imbalance makes Vzz more positive, but uneven p orbitals, which aren't counted, often outweigh it.", "The gradient at Pt is what is left of large parts that cancel.", "At Ta, a coarser mesh of k-points may change the gradient by up to a quarter, or by 0.04 × 10²¹ V/m² where it is small.", "The remaining notes are on the crystal's structure and ground state.", "The crystal lies 27 meV per atom above another structure of this formula, a measured one (COD 1523695) in space group P2_1/m."]}, "run_times": {"this_property": ["r²SCAN single point with electric field gradients (8 atoms, 4,050 k-points): 2.2 min on 4 vCPUs (Intel Xeon).", "r²SCAN single point with electric field gradients on a coarser k-mesh as a check (8 atoms, 2,016 k-points): 73 s on 4 vCPUs (Intel Xeon).", "r²SCAN single point (8 atoms, 891 k-points): 10 s on 4 vCPUs (AMD EPYC).", "Together these used 14 vCPU-minutes."]}}